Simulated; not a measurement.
{"formula": "Ca6Co3ScO12", "space_group": "C2", "property": "piezoelectric response", "method": {"name": "r²SCAN+U (U = 2.3 eV on Co), from the Berry phases and stresses of strained cells, the Born charges and the vibrations at Γ, at 0 K", "program": "dft", "known_error": "In our tests of r²SCAN on three crystals like wurtzite, d₃₃ was 2 to 20% from the measured one, and a soft crystal's coefficients, or those whose electrons' and atoms' parts largely cancel, can be much further off; none of those tests was on a magnet."}, "notes": ["The coefficients are the independent ones of one domain, in Voigt's notation, with x along a and y in the plane of a and b. e is for a held strain, and d for a free crystal. Both change sign in the inverted crystal.", "The remaining notes are on the crystal's structure and ground state.", "In our tests on oxides, the gap in r²SCAN with a U missed measured ones by 0.5 eV on average, and was about as often too wide as too narrow.", "r²SCAN+U can choose the wrong magnetic order, or give one to a crystal that really has none.", "With a U, an order of the d orbitals can distort a crystal far more than it really does."], "caution": "Some of these results are doubtful; see the notes after them.", "structure": {"cell": {"a": 8.721, "b": 9.086, "c": 6.317, "beta": 93.45}, "sites": [["Ca", "2a", 0, 0, 0], ["Ca", "2b", 0, 0.7608, 0.5], ["Ca", "4c", 0.1817, 0.4484, 0.6335], ["Ca", "4c", 0.1831, 0.3184, 0.1308], ["Co", "2a", 0, 0.6377, 0], ["Co", "4c", 0.2482, 0.6312, 0.2496], ["Sc", "2b", 0, 0.1312, 0.5], ["O", "4c", 0.0611, 0.2318, 0.7944], ["O", "4c", 0.0612, 0.5308, 0.2919], ["O", "4c", 0.1239, 0.7959, 0.1597], ["O", "4c", 0.1262, 0.9646, 0.6631], ["O", "4c", 0.2194, 0.5678, 0.9614], ["O", "4c", 0.2271, 0.1971, 0.4596]], "relaxed_in": "r²SCAN+U (U = 2.3 eV on Co)", "starting_structure": "a calculated one from the Materials Project"}, "values": {"largest_longitudinal_e_C_per_m2": null, "largest_longitudinal_d_pC_per_N": null, "largest_shear_d_pC_per_N": null, "size_of_hydrostatic_d_pC_per_N": null, "largest_longitudinal_g_mV_m_per_N": null, "largest_thickness_coupling_k2_percent": null, "largest_shear_thickness_coupling_k2_percent": null, "largest_clamped_film_e31f_C_per_m2": null, "largest_harvesting_figure_GPa": null, "e_C_per_m2": null, "d_pC_per_N": null}, "ground_state": {"method": "r²SCAN+U", "program": "dft", "energy_above_hull_meV_per_atom": 17, "magnetic_order": "antiferromagnetic", "kind_of_order_is_decided_in_this_method": false}, "notes_on_the_results": {"notes": ["No reliable coefficients were found. With the atoms free, the lowest eigenvalue of the elastic constants, which counts a shear's constant twice, is −666.3 GPa, and still −79.2 GPa with the vibrations and strains stiffened by their likely error, so in this method the structure is mechanically unstable. The lowest eigenvalue belongs to a strain in the proportions ε₄ = −0.1, ε₆ = 1, with x along a and y in the plane of a and b. What the strained cells gave in r²SCAN+U follows. Those numbers are for a cell that is held in this shape, and don't count as results. Elastic constants, with the atoms free and no field: C₁₁ = 268, C₁₂ = 92.7, C₁₃ = 94.4, C₂₂ = 246, C₂₃ = 70.5, C₃₃ = 266, C₄₄ = 64.4, C₅₅ = 106, C₆₆ = −332, C₁₅ = 39.8, C₂₅ = −13.4, C₃₅ = 12.8 and C₄₆ = 23.7 GPa. Piezoelectric stress coefficients, with x along a and y in the plane of a and b: e₁₄ = −1.13, e₁₆ = 18.38, e₂₁ = −0.05, e₂₂ = 0.09, e₂₃ = 0.12, e₂₅ = 0.00, e₃₄ = 1.56 and e₃₆ = −25.35 C/m².", "The lowest vibration at Γ, at 17 cm⁻¹, is too near zero to tell whether the crystal would distort.", "The remaining notes are on the crystal's structure and ground state.", "The crystal's relaxation began in space group R32 with 22 atoms in the primitive cell, and didn't keep that symmetry."]}, "run_times": {"this_property": ["r²SCAN+U finite-difference Γ-point phonons with their ground state (44 atoms, 36 k-points, spin-polarised): 4.1 h on 16 vCPUs (Intel Xeon).", "r²SCAN+U single point with Berry-phase polarisation, 76 runs (44 atoms, spin-polarised): from 77 s to 10 min (both of those: 80 k-points) on 16 vCPUs, summing to 5.8 h.", "HSE06 single point (44 atoms, 12 k-points, spin-polarised): 41 min on 16 vCPUs (Intel Xeon).", "HSE06 DFPT permittivity and Born charges with their ground state (44 atoms, 12 k-points, further k-points of its own for the field's response, spin-polarised): 24 min on 32 vCPUs (Intel Xeon).", "Together these used 181 vCPU-hours."]}}